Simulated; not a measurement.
{"material": "I4/mcm Mo₅Ge₃(100) on P4/nmm InBi(001)", "family": "joints between two conductors", "design": {"substrate": "InBi", "film": "Mo5Ge3", "fit": 1}, "method": "One abrupt interface between two stoichiometric slabs in vacuum, at 0 K, with the film strained to the substrate. Indices are on the axes of each space group's standard setting. Each crystal was relaxed beforehand in r²SCAN+rVV10 in VASP. The learned potential PET-MAD ranked its faces and endings, and with D3 chose the arrangement, and but for magnetic metals and some other magnets set the film's thinning and inner displacements and each slab's far face, which DFT holds as they are. r²SCAN+rVV10 in our DFT code (PAW, 480 eV, dipole correction) relaxed up to 6 Å on each side of the interface, and the same atoms of each slab alone, for up to three pairs of endings. The values are those of the pair with the highest work of separation less the cost of its two cuts, which is the potential's less what the bare slabs gain in DFT.", "check_against_measurements": {"summary": "The works were compared with published values for 30 pairs. The 6 pairs of solid elements, whose values rest on estimated surface energies, were 0.27 J/m² off (root mean square), but the 24 of a metal on a carbide, nitride or boride, mostly measured as liquid drops and then raised by 28% (the median by which the solid metals' calculated surface energies exceed their liquids' measured surface tensions), were 1.3 J/m² too high on average, and their differences hardly beat predicting none (1.15 against 1.26 J/m²). The work functions of 41 faces, nearly all of elements, were 0.31 eV off, and 0.11 eV too low on average. Works between other compounds, and the distance, are unchecked. About a fifth of the library was added after this comparison: most of its magnets, ordered alloys and semimetals, every crystal of over 24 atoms, and those with Pr, Nd or a noble gas.", "properties": {"work of separation": {"bar": "missed, with an error in a change of 1.18 J/m², against a bar of 0.45 and 1.44 for predicting no change", "least_change_taken_as_resolved": "1.45 J/m²"}, "contact potential": {"bar": "missed, with an error in a change of 0.41 eV, against a bar of 0.30 and 0.82 for predicting no change", "least_change_taken_as_resolved": "0.45 eV"}}}, "warnings": ["Nothing tests how far the two crystals would react in time, or whether this interface could be grown. Other faces, endings or oxygen contents can give very different values."], "caution": "Some of these results are doubtful; see the notes after them.", "substrate": {"formula": "InBi", "space_group": "P4/nmm", "lattice_lengths_A": [4.867, 4.867, 5.165], "face": "(001)", "cells_in_the_ending": 1, "outer_planes_before_relaxing": "Bi, In₂ at 1.9 Å", "on_the_relaxed_bare_face": "each element's outermost atom lies at a depth of 0.0 Å for Bi and 1.8 Å for In", "bare_work_function_eV": 4.45}, "film": {"formula": "Mo5Ge3", "space_group": "I4/mcm", "lattice_lengths_A": [9.832, 9.832, 4.953], "face": "(100)", "cells_in_the_ending": 1, "outer_planes_before_relaxing": "Mo₂, Ge₂ at 1.0 Å, Mo₂ at 1.9 Å, Mo₂Ge₂ at 2.7 Å", "on_the_relaxed_bare_face": "each element's outermost atom lies at a depth of 0.0 Å for Mo and 0.4 Å for Ge", "note": "The lattice lengths are the unstrained crystal's, and the bare levels the strained film's.", "bare_work_function_eV": 4.16}, "fit": "1 cell of Mo₅Ge₃(100) on 2 of InBi(001), with [001] along [100], in 47.4 Å² and 72 atoms; the film is strained by −1.0% and −1.7% in the plane and +1.3% along its normal", "values": {"work_of_separation_J_per_m2": 1.49, "shortest_distance_across_A": 2.82, "contact_potential_eV": -0.29}, "standard_errors": {}, "definitions": {"work_of_separation_J_per_m2": "The energy to part the interface into two relaxed slabs, with the film still strained.", "shortest_distance_across_A": "The shortest distance between an atom of the substrate and one of the film.", "contact_potential_eV": "The film's work function less the substrate's, on the bare faces that join."}, "search": ["the learned potential PET-MAD, with D3's dispersion, relaxed 32 placings, and has a work of separation of 1.60 J/m² for this one", "InBi ends, before relaxing and in one cell of its face, in Bi, In₂ at 1.9 Å", "Mo₅Ge₃ ends, before relaxing and in one cell of its face, in Mo₂, Ge₂ at 1.0 Å, Mo₂ at 1.9 Å, Mo₂Ge₂ at 2.7 Å"], "other_endings": [], "bonding": "shortest distance across 2.82 Å (Mo–In, the film's atom first); contacts within 1.17 times their covalent radii and 0.7 Å of both atoms' shortest: Mo–In 8.4 per nm² at 2.82–3.13 Å, Mo–Bi 8.4 per nm² at 2.86–3.09 Å", "structure": {"cell_A": [[4.867, 0.0, 0.0], [0.0, 9.735, 0.0], [0.0, 0.0, 43.2]], "symbols": "Bi In In Bi Bi In In Bi Bi In In Bi Bi In In Bi Bi In In Bi Bi In In Bi Mo Mo Ge Ge Mo Mo Mo Mo Ge Ge Mo Mo Ge Ge Mo Mo Mo Mo Ge Ge Mo Mo Mo Mo Ge Ge Mo Mo Ge Ge Mo Mo Mo Mo Ge Ge Mo Mo Mo Mo Ge Ge Mo Mo Ge Ge Mo Mo", "substrate_atoms": 24, "positions_from_the_learned_potential_A": [[0.01, 2.44, 6.81], [0.0, 0.0, 8.6], [2.45, 2.44, 8.6], [2.43, 0.0, 10.49], [0.0, 2.43, 11.81], [0.0, 0.0, 13.71], [2.43, 2.43, 13.71], [2.43, 0.0, 15.6], [4.78, 2.7, 16.87], [0.73, 9.16, 19.31], [2.38, 1.65, 18.42], [4.53, 1.97, 20.79], [0.01, 7.31, 6.81], [0.0, 4.87, 8.6], [2.45, 7.3, 8.6], [2.43, 4.87, 10.49], [0.0, 7.3, 11.81], [0.0, 4.87, 13.71], [2.43, 7.3, 13.71], [2.43, 4.87, 15.6], [4.78, 7.48, 16.88], [0.03, 5.0, 18.72], [3.05, 7.42, 19.25], [2.26, 4.66, 20.7], [1.62, 8.85, 36.39], [4.05, 7.51, 36.39], [4.05, 0.31, 35.88], [1.62, 6.32, 35.88], [4.05, 5.57, 34.74], [1.62, 1.06, 34.74], [2.84, 8.18, 34.08], [0.4, 8.18, 34.08], [2.83, 3.31, 34.29], [0.4, 3.32, 34.28], [4.05, 1.09, 33.34], [1.62, 5.54, 33.34], [4.05, 6.53, 32.38], [1.62, 0.11, 32.38], [4.05, 4.0, 31.85], [1.62, 2.62, 31.85], [1.62, 7.44, 31.39], [4.05, 8.92, 31.39], [1.61, 4.97, 30.79], [4.05, 1.66, 30.79], [1.62, 0.7, 29.9], [4.05, 5.93, 29.91], [0.4, 3.31, 29.12], [2.83, 3.31, 29.12], [0.4, 8.18, 29.12], [2.83, 8.18, 29.13], [1.62, 5.94, 28.34], [4.05, 0.69, 28.35], [1.61, 1.66, 27.46], [4.05, 4.97, 27.46], [1.62, 8.92, 26.86], [4.05, 7.44, 26.86], [4.06, 2.61, 26.4], [1.61, 4.02, 26.4], [4.05, 0.11, 25.87], [1.62, 6.51, 25.85], [4.06, 5.54, 24.93], [1.61, 1.1, 24.94], [2.84, 8.18, 24.21], [0.41, 8.2, 24.21], [2.83, 3.33, 24.05], [0.4, 3.33, 23.99], [4.03, 1.12, 23.47], [1.63, 5.54, 23.41], [4.11, 6.44, 22.48], [1.64, 0.24, 22.49], [1.63, 7.52, 21.68], [4.05, 8.91, 21.7]], "relaxed_positions_A": [[0.01, 2.44, 6.81], [0.0, 0.0, 8.6], [2.45, 2.44, 8.6], [2.43, 0.0, 10.49], [0.0, 2.43, 11.81], [0.0, 0.0, 13.71], [2.43, 2.43, 13.71], [2.43, 0.0, 15.6], [4.74, 2.67, 16.89], [0.72, 9.22, 19.52], [2.34, 1.63, 18.36], [4.36, 1.96, 20.88], [0.01, 7.31, 6.81], [0.0, 4.87, 8.6], [2.45, 7.3, 8.6], [2.43, 4.87, 10.49], [0.0, 7.3, 11.81], [0.0, 4.87, 13.71], [2.43, 7.3, 13.71], [2.43, 4.87, 15.6], [5.14, 7.41, 17.13], [-0.14, 4.89, 18.8], [2.96, 7.37, 19.25], [2.1, 4.62, 20.73], [1.62, 8.84, 36.52], [4.05, 7.49, 36.52], [4.05, 0.3, 36.01], [1.62, 6.3, 36.01], [4.05, 5.56, 34.87], [1.62, 1.05, 34.87], [2.84, 8.17, 34.21], [0.4, 8.17, 34.21], [2.83, 3.3, 34.42], [0.4, 3.3, 34.42], [4.05, 1.08, 33.48], [1.62, 5.53, 33.48], [4.05, 6.51, 32.51], [1.62, 0.09, 32.51], [4.05, 3.99, 31.98], [1.62, 2.61, 31.98], [1.62, 7.43, 31.52], [4.05, 8.91, 31.52], [1.61, 4.96, 30.93], [4.05, 1.64, 30.92], [1.62, 0.68, 30.04], [4.05, 5.92, 30.04], [0.4, 3.3, 29.26], [2.83, 3.3, 29.26], [0.4, 8.17, 29.26], [2.83, 8.17, 29.26], [1.62, 5.92, 28.48], [4.05, 0.68, 28.48], [1.61, 1.64, 27.59], [4.05, 4.96, 27.59], [1.61, 8.91, 26.98], [4.05, 7.41, 26.97], [4.05, 2.58, 26.54], [1.62, 4.01, 26.54], [4.04, 0.08, 25.98], [1.62, 6.52, 25.96], [4.06, 5.54, 25.05], [1.6, 1.06, 25.08], [2.82, 8.16, 24.3], [0.38, 8.18, 24.29], [2.83, 3.3, 24.15], [0.4, 3.3, 24.13], [4.02, 1.09, 23.59], [1.64, 5.51, 23.54], [4.12, 6.42, 22.57], [1.59, 0.22, 22.6], [1.66, 7.47, 21.85], [3.95, 8.89, 21.79]], "largest_force_eV_per_A": 0.053}, "notes_on_the_results": {"warnings": ["The joined cell has rearranged, moving an atom of Bi in InBi by 2.8 Å, and another search could end elsewhere.", "The calculated cell of InBi differs in shape from its measured one by over 5%, so the fit and the strains may not be the real crystal's."]}, "run_times": ["structure search with the learned potential PET-MAD and D3 (72 atoms): 231 s on 16 vCPUs (AMD EPYC).", "r²SCAN+rVV10 relaxation of a slab in our DFT code, 3 runs (24 to 72 atoms): 30 to 296 s each on 16 vCPUs (AMD EPYC).", "r²SCAN+rVV10 single point of a slab in our DFT code, 3 runs (24 to 72 atoms): 22 to 218 s each on 16 vCPUs (AMD EPYC)."]}